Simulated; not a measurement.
{"formula": "Pd2Si", "space_group": "P-62m", "property": "dilute substitutional solute", "of": {"solute": "P"}, "method": {"name": "r²SCAN supercell, relaxed in a fixed cell and corrected for its strain", "program": "dft", "known_error": "In pure non-magnetic metals, plain r²SCAN missed 22 measured heats of solution by 0.13 eV on average and up to 0.5, 32 changes of volume by 0.6 Å³ and up to 3.8, with transition metals' the worst, and 18 bindings with a vacancy by 0.07 eV and up to 0.2, and all three heats at saturation were 0.3 to 0.7 eV too high; no compound was checked."}, "notes": ["One atom of P took the place of one of Si or Pd in a supercell of 54 atoms that repeats every 9.5 Å, and the atoms were relaxed in the fixed cell. Each of four unlike sites was calculated.", "An element's sites are numbered in the order in which the structure lists them."], "values": {"replaces": "Si", "site": ["Si", "2d", "1/3", "2/3", 0.5], "heat_of_solution_from_its_element_eV": -0.84, "chemical_potential_of_the_replaced_atom_for_that_heat_from_its_element_eV": -1.28, "heat_of_solution_at_saturation_eV": -0.02, "change_of_volume_Å3_per_solute_atom": 0.6}, "structure": {"cell": {"a": 6.463, "c": 3.51}, "sites": [["Pd", "3f", 0.3937, 0, 0], ["Pd", "3g", 0.7355, 0, 0.5], ["Si", "1a", 0, 0, 0], ["Si", "2d", "1/3", "2/3", 0.5]], "relaxed_in": "r²SCAN", "starting_structure": "a measured one from the Crystallography Open Database"}, "ground_state": {"method": "r²SCAN", "program": "dft", "energy_above_hull_meV_per_atom": 0, "magnetic_order": "none"}, "notes_on_the_results": {"notes": ["Its heat of solution on Si2 is −0.84 eV, counted from black P (space group Cmce; measured enthalpies usually start from red P or else from white P, which lies higher), so dissolving it gives off heat. That is for the growth of the host that favours the solute most, with a chemical potential, counted from the element at 0 K, of −1.28 eV for Si, in equilibrium with solid Pd₃Si from the Materials Project. The heat would be −0.79 eV on Si1, 1.53 eV on Pd1 and 1.98 eV on Pd2, in the growth that favours each. So those differences needn't be site preferences. The P prefers the site of Si2 to that of Pd1 by 3.01 eV where the host is grown poorest in Si, and the site of Si2 to that of Pd1 by 1.08 eV where it is poorest in Pd. At saturation the heat on Si2 is −0.02 eV, with chemical potentials, counted from the elements at 0 K, of −0.47 eV for P and −0.94 eV for Si, in equilibrium with solid Pd₆Si₂P from our own calculations. That heat depends on how stable solid Pd₆Si₂P really is, for which only a predicted structure was used. With little or no cost even then, it may dissolve far beyond the dilute limit, or form a compound that isn't listed.", "With the P on Si2, relaxing moves the nearest atoms: 9 Pd by between 0.07 Å inwards and 0.11 Å outwards. The P ends 0.09 Å off the site, and as nearest neighbours has 9 Pd at 2.34 to 2.82 Å. By the cell's stress and the host's bulk modulus, each atom of P would swell the crystal by 0.6 Å³, or 4% of a mean atom's volume. This state has no moments, and no run started with one on the solute.", "On Si1 the P would change the volume by −0.3 Å³, and has 9 Pd at 2.44 to 2.55 Å. On Pd1 it would change the volume by +5.5 Å³, and has 5 Si at 2.41 to 2.96 Å and 6 Pd at 2.52 to 3.25 Å. On Pd2 it would change the volume by +4.6 Å³, and has 4 Si at 2.36 to 2.73 Å and 6 Pd at 2.50 to 3.00 Å.", "No site between the atoms was calculated. Each cell was relaxed again after the P had been pushed 0.3 Å off its place, so that no symmetry could hold it. That gained no more than 0.02 eV. A lower form may still have been missed. Zero-point motion and the entropy of vibrations are left out."]}, "run_times": {"this_property": ["Choice of a supercell: 2 s on 16 vCPUs (AMD EPYC).", "r²SCAN single point, 3 runs (9 atoms, 1,458 k-points): 24 to 33 s each on 4 vCPUs, summing to 87 s.", "r²SCAN single point, 8 runs (54 atoms): from 53 s (3×3×3 k-mesh, spin-polarised) to 5.4 min (243 k-points) on 16 vCPUs, summing to 20 min.", "r²SCAN relaxation in a fixed cell, 12 runs (54 atoms, 3×3×3 k-mesh): from 33 s (5 steps) to 2.2 min (7 steps) on 16 vCPUs (AMD EPYC), summing to 16 min.", "Together these used 9.6 vCPU-hours.", "Its runs, timed or not, include those on the perfect crystal, but not any shared ones behind its elements' energies and its competing phases."]}}